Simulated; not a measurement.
{"formula": "Sr2WN3", "space_group": "C2/c", "property": "relaxed structure and formation energy", "method": {"name": "r²SCAN", "program": "dft", "known_error": "On compounds other than oxides and halides in our tests, it missed measured formation enthalpies by 0.06 eV per atom and volumes by 1.6% on average. Its competing phases and elements may have used any of our builds. Put on one zero, their energies agreed within 0.13 meV per atom in nine of ten, but about one magnetic run in fifty ended in another state."}, "notes": ["A learned potential took the relaxation's first steps, and DFT finished it. No distortion of lower symmetry was looked for, except any that an order of spins or orbitals brings, so the crystal may be unstable against one.", "The values with spin–orbit coupling rest on a further run, with no atom moved. All the others leave it out.", "The hull is built from a list of measured and predicted phases of these elements, in the same method. Most of those were relaxed by a learned potential and then loosely by DFT, which in a few left the potential's cell as it was.", "In our tests the cohesive energies of 22 transition metals missed by 0.4 eV per atom on average, and a compound carries its elements' errors in proportion.", "A label such as Sr1 counts that element's sites, in the structure's order.", "The formation energy is relative to fcc Sr (ferromagnetic in r²SCAN, unlike the real metal; the moments lower that metal by about 8 meV per Sr atom), bcc W and N₂ molecules."], "caution": "Some of these results are doubtful; see the notes after them.", "structure": {"cell": {"a": 5.6, "b": 11.315, "c": 12.586, "beta": 94.86}, "sites": [["Sr", "8f", 0.2252, 0.2019, 0.3542], ["Sr", "8f", 0.2369, 0.1128, 0.9275], ["W", "8f", 0.2175, 0.501, 0.3286], ["N", "4e", 0, 0.3808, 0.25], ["N", "4e", 0, 0.9934, 0.25], ["N", "8f", 0.2017, 0.3384, 0.8697], ["N", "8f", 0.2503, 0.0849, 0.5461]], "relaxed_in": "r²SCAN", "before_relaxation": {"source": "a calculated one from the Alexandria database", "space_group": "C2/c", "cell": {"a": 5.814, "b": 11.265, "c": 12.649, "beta": 92.72}, "sites": [["Sr", "8f", 0.2273, 0.1973, 0.3568], ["Sr", "8f", 0.2309, 0.1132, 0.9195], ["W", "8f", 0.23, 0.4985, 0.338], ["N", "4e", 0, 0.4015, 0.25], ["N", "4e", 0, 0.994, 0.25], ["N", "8f", 0.1923, 0.34, 0.8712], ["N", "8f", 0.2235, 0.0932, 0.5406]]}}, "values": {"formation_energy_eV_per_atom": -1.041, "energy_above_hull_meV_per_atom": 78, "cohesive_energy_eV_per_atom": 5.36, "band_gap_eV": 0.0, "states_at_fermi_level_per_eV_per_atom": 0.25, "unenhanced_sommerfeld_coefficient_mJ_per_K2_per_mol_of_atoms": 0.58, "density_g_per_cm3": 6.71, "volume_Å3_per_atom": 16.56, "magnetic_order": "none", "formation_energy_with_spin_orbit_eV_per_atom": -1.034, "band_gap_with_spin_orbit_eV": 0.0, "states_at_fermi_level_with_spin_orbit_per_eV_per_atom": 0.27, "dimensions_of_bonding": 3, "is_polar": false, "nearest_neighbours_Å": {"W–N": 1.85, "Sr–N": 2.6}, "neighbours": {"Sr1": "7 N at 2.67 to 2.99 Å", "Sr2": "7 N at 2.60 to 2.88 Å", "W": "4 N at 1.85 to 2.03 Å and 1 W at 3.01 Å [WN₄, with angles of 94 to 138°]", "N1": "2 W at 2.03 Å (96° apart) and 4 Sr (2 at 2.67 and 2 at 2.78 Å)", "N2": "2 W at 1.94 Å (175° apart) and 4 Sr (2 at 2.77 and 2 at 2.93 Å)", "N3 and N4": "1 W at 1.85 to 1.89 Å and 5 Sr at 2.60 to 2.99 Å"}, "shortest_distances_of_other_pairs_Å": {"Sr–W": 3.27, "Sr–Sr": 3.48}, "lowest_mixture_of_other_formulas": [{"formula": "Sr5W2N7", "space_group": "P-1", "share_of_atoms": 0.778, "formation_energy_eV_per_atom": -1.16, "structure_is_by_analogy": true}, {"formula": "Sr3W2N6", "space_group": "I4/mmm", "share_of_atoms": 0.204, "formation_energy_eV_per_atom": -1.064, "structure_is_by_analogy": true}, {"formula": "W", "share_of_atoms": 0.018}], "energy_above_that_mixture_meV_per_atom": 78}, "notes_on_the_results": {"notes": ["The states at the Fermi level are averaged over about 0.1 eV. Its bands overlap so little that this average may be what gives it most of them, so they and the Sommerfeld coefficient are only rough.", "Through its 7 N, Sr1 shares faces with 2 Sr, edges with 7 Sr and 3 W, and corners with 5 Sr and 3 W. Through its 7 N, Sr2 shares a face with 1 Sr, edges with 8 Sr and 4 W, and corners with 7 Sr and 1 W. Through its 4 N, W shares edges with 7 Sr, and corners with 4 Sr and 2 W (W–N–W 96 to 175°).", "Another structure of this formula, one built by analogy with a form of Sr₂CrN₃, in space group P-1, lies 46 meV per atom below the crystal. That structure has a formation energy of −1.087 eV per atom and 17.3 Å³ per atom, and is listed with 12 atoms in its primitive cell. On its own mesh of k-points, that structure's gap is 1.2 eV in r²SCAN.", "No lower state came from starting with parallel spins. The first, coarse run had moments, which died in the relaxation.", "Any gap is under 0.05 eV, as the valence and conduction bands touch or nearly do.", "With spin–orbit coupling it has no gap, as the valence and conduction bands touch. Without it there is none, as they touch."]}, "run_times": {"relaxation_and_ground_state": ["The learned potential PET-MAD, first guess at the structure, which DFT may not use (24 atoms): 12 s on 4 vCPUs (AMD EPYC).", "r²SCAN single point (24 atoms, 24 k-points, spin-polarised): 25 s on 4 vCPUs (AMD EPYC).", "r²SCAN single point, 4 runs (24 atoms): from 6 s (96 k-points, light settings) to 18 s (96 k-points, spin-polarised, light settings) on 16 vCPUs (AMD EPYC), summing to 46 s.", "r²SCAN relaxation, 2 runs (24 atoms, 120 k-points, spin-polarised): 46 s (8 steps) and 47 s (7 steps) on 16 vCPUs (AMD EPYC).", "r²SCAN single point with band energies, 3 runs (24 atoms, 147 k-points): from 13 s (bands at 45 k-points) to 22 s (bands at 189 k-points) on 16 vCPUs (AMD EPYC), summing to 49 s.", "r²SCAN single point with density of states (24 atoms, 50 k-points, 400-point k-mesh for the density of states): 14 s on 16 vCPUs (AMD EPYC).", "r²SCAN+SOC single point with density of states (24 atoms, 50 k-points, 400-point k-mesh for the density of states): 4.8 min on 16 vCPUs (AMD EPYC).", "r²SCAN+SOC single point with band energies (24 atoms, 50 k-points, bands at 13 k-points): 31 s on 16 vCPUs (AMD EPYC).", "Together these used 2.4 vCPU-hours."]}}